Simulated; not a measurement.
{"formula": "LiBiF6", "space_group": "R-3", "property": "large polarons", "method": {"name": "r²SCAN, by Fröhlich's model and Feynman's solution of it, from the band masses, the Born charges and the vibrations at Γ", "program": "dft", "known_error": "In our tests on six simple semiconductors and halides, the electrons' coupling lay within 20% of the value that follows from measurements in five (listed by Devreese, arXiv:cond-mat/0004497) and was half of it in CuCl (whose measured phonon we took from memory), and holes, edges of d or f bands and compounds of Pb, Bi or Po weren't tested."}, "notes": ["Spin–orbit coupling is left out. Where an edge is made of the levels of Bi, other than s levels, it can change that carrier's mass severalfold, and the other values change with the mass.", "Masses are in electron masses, at the polar phonons' energy from each band edge, and α is the Fröhlich coupling. The model leaves out short-range forces, which can trap a carrier whatever its α.", "Here k is in the reciprocal vectors of the cell that is given.", "The remaining notes are on the crystal's structure and ground state.", "The gap of a halide in r²SCAN is typically 25 to 35% too narrow, by our tests."], "caution": "Some of these results are doubtful; see the notes after them.", "structure": {"cell": {"a": 5.113, "c": 14.006}, "sites": [["Li", "3a", 0, 0, 0], ["Bi", "3b", 0, 0, 0.5], ["F", "18f", 0.0001, 0.3627, 0.7505]], "relaxed_in": "r²SCAN", "starting_structure": "a calculated one from the Materials Project"}, "values": {"electron_frohlich_coupling": 4.94, "electron_polaron_binding_meV": 261, "electron_polaron_mass_m_e": 4.9, "hole_frohlich_coupling": null, "hole_polaron_binding_meV": null, "hole_polaron_mass_m_e": null, "mean_longitudinal_polar_phonon_meV": 49}, "ground_state": {"method": "r²SCAN", "program": "dft", "energy_above_hull_meV_per_atom": 0, "magnetic_order": "none"}, "notes_on_the_results": {"notes": ["ε∞ is 2.33 and ε₀ is 5.76, and 1/ε∞ − 1/ε₀, as a mean over directions, is 0.256. The longitudinal polar modes that screen most lie between 28 and 74 meV.", "Electrons, at Γ: the conductivity mass is 1.3, and α uses ⟨√m⟩² = 1.3. Summed over the polar modes, α is 4.94, and with a mean phonon of 49 meV the length √(ħ/2mω) is 7.7 Å. The polaron is bound by 261 meV, and its mass is 4.9.", "Holes, at a point near k = (0.25, −0.09, 0.29): the conductivity mass is 9.0, and α uses ⟨√m⟩² = 13. Summed over the polar modes, α is 15.42, and with a mean phonon of 49 meV the length √(ħ/2mω) is 2.5 Å. The polaron is bound by 1380 meV, and its mass is 15000. With the band's anisotropy, the coupling is taken to add to the polaron's mass as α = 17.64 would in a round band. By direction and band, the masses run from about 5.8 to 23 or more, so one mass stands for them only roughly. The polaron's binding and mass are unsure, since so strongly coupled a carrier may well trap itself and hop, which a large polaron's model doesn't describe. None of these numbers for the holes counts as a value, since in r²SCAN another valley at the zone-boundary point k = (0, 0.5, 1), or a flat stretch of the band, lies within 0.05 eV of their edge, and the model leaves that out."]}, "run_times": {"this_property": ["r²SCAN DFPT Γ-point phonons, permittivity and Born charges with their ground state (8 atoms, 98 k-points, further k-points of its own for the field's response): 13 s on 16 vCPUs (AMD EPYC).", "r²SCAN single point with band energies, 5 runs (8 atoms, 98 k-points): from 6 s (bands at 1 k-point) to 8 s (bands at 77 k-points) on 4 vCPUs (AMD EPYC), summing to 32 s.", "r²SCAN single point with band energies (8 atoms, 98 k-points, bands at 393 k-points): 7 s on 16 vCPUs (AMD EPYC).", "Together these used 7.5 vCPU-minutes."]}}